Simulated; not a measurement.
{"material": "amorphous Ga₀.₈Al₀.₂O₁.₅ on GaAs", "family": "amorphous insulators on silicon, germanium and other cubic channels", "design": {"channel": "GaAs", "host": "Ga", "guest": "Al", "share": 0.2, "nitrogen": 0}, "what": "one periodic stack of amorphous Ga₀.₈Al₀.₂O₁.₅ and GaAs(001), with two interfaces", "formula": "Al12Ga96As40O102", "method": "A stack is periodic, with two abrupt interfaces on GaAs(001), and has no native oxide, interlayer, hydrogen or fixed charge. Both of the channel's faces end in Ga. The insulator has just enough extra anions to take the electrons of the faces' cut bonds. The insulator was melted and quenched between the faces by the learned potential PET-MAD, with every mass set to 25 u, under restraints that keep the channel whole, its back bonds free of anions, the anions apart and the film unpolarised. Then r²SCAN relaxed it for up to about eight steps at one k-point, with the channel's inner planes held, and lined up the two sides by the potentials at their atoms. The insulator's edges are medians over 6 cells of the glass alone, which PET-MAD quenched and r²SCAN relaxed. They are from PBE0 with 1/ε∞ of exact exchange, in one snapshot of PET-MAD's zero-point and 300 K vibrations. The channel's edges are HSE06's at r²SCAN's lattice, with the valence edge raised as spin–orbit coupling raises r²SCAN's. The code is our DFT code, but for the channel's lattice and spin–orbit shift and the glass's ε∞, which are VASP's.", "check_against_measurements": {"summary": "This method failed its check, against internal photoemission from one group on 12 channels and photoemission from seven groups on silicon. Between channels, a change in the insulator's conduction edge over the channel's valence edge was 0.68 eV off (root mean square), where 0.5 was allowed and predicting no change gives 0.70. A change of insulator was 0.69 eV off for electrons, against 0.64, and 0.87 for holes, against 0.92. Without silica, both were about twice as far off as predicting no change. Against internal photoemission, the conduction edges of insulators other than silica lay 0.5 eV too low on silicon, on average, and 0.5 eV too high on germanium. Barriers for holes were 0.7 eV too high on average, and Al₂O₃'s and HfO₂'s on silicon 0.9 to 2.3 eV too high. Nine of the alloy channels weren't compared, SiGe among them. The channel's gap, which the barrier for electrons subtracts, is unchecked, as are the density, the permittivity and the bonds.", "properties": {}}, "caveats": ["The potential feels no long-range field, and it sets where the ions near the interface end up, and so the interface's dipole. Melting eight pairs again in r²SCAN moved their mean barriers by up to 0.7 eV, and the standard errors leave that out.", "A stack has a gap if r²SCAN gives it over 0.3 eV at its one k-point. The others are averaged in, and the mean is unsound if they are the majority.", "By our own rule, a cell is partly crystallised if its cations' strongest Bragg peak is over half a perfect crystal's. Glassy ones have 0.15 to 0.4 of it, and some lie between.", "The hybrid's gaps of these glasses can miss those of real films by about 2 eV either way. Silica's is 9.9 eV against a measured 8.9 (Afanas'ev and Stesmans, 2000)."], "this_stack": {"electron_barrier_ev": 0.272, "hole_barrier_ev": 3.508, "r2scan_gap_at_one_k_point_ev": 1.299}, "mean_of_all_stacks": {"electron_barrier_ev": 0.15, "hole_barrier_ev": 3.63, "percent_with_a_gap": 100.0}, "partly_crystallised": false, "strongest_bragg_peak_of_the_cations": 0.209, "mean_atom_of_the_channel_faces": {"bonds_to_insulator_anions": 2.125, "bonds_to_insulator_cations": 0.312, "bonds_along_the_face": 0.0, "share_with_under_four_bonds": 0.0}, "largest_force_left_ev_angstrom": 0.063, "quench_ps": 14.7, "structure_from_learned_potential": {"lattice_angstrom": [[11.336, 0.0, 0.0], [0.0, 11.336, 0.0], [0.0, 0.0, 31.988]], "sites_fractional": [["Ga", 0.0023, 0.0094, 0.4398], ["Ga", 0.1625, 0.2702, 0.4594], ["Ga", 0.0212, 0.512, 0.4553], ["Ga", 0.2369, 0.7302, 0.4434], ["Ga", 0.4949, 0.023, 0.4402], ["Ga", 0.7237, 0.2294, 0.4343], ["Ga", 0.5321, 0.5078, 0.4417], ["Ga", 0.7244, 0.7226, 0.4482], ["As", 0.1152, 0.3848, 0.3988], ["As", 0.3576, 0.1406, 0.4012], ["As", 0.1297, 0.8749, 0.4001], ["As", 0.3794, 0.6187, 0.4016], ["As", 0.6229, 0.3733, 0.3929], ["As", 0.8709, 0.1209, 0.3951], ["As", 0.617, 0.8704, 0.4041], ["As", 0.8806, 0.6279, 0.4046], ["Ga", 0.9983, 0.2517, 0.354], ["Ga", 0.2566, 0.0035, 0.3557], ["Ga", 0.9983, 0.7494, 0.3566], ["Ga", 0.2521, 0.4978, 0.3551], ["Ga", 0.4905, 0.2421, 0.3539], ["Ga", 0.7438, 0.9922, 0.3548], ["Ga", 0.499, 0.7495, 0.3556], ["Ga", 0.7591, 0.506, 0.3557], ["As", 0.125, 0.125, 0.3101], ["As", 0.375, 0.375, 0.3101], ["As", 0.125, 0.625, 0.3101], ["As", 0.375, 0.875, 0.3101], ["As", 0.625, 0.125, 0.3101], ["As", 0.875, 0.375, 0.3101], ["As", 0.625, 0.625, 0.3101], ["As", 0.875, 0.875, 0.3101], ["Ga", 0.0, 0.0, 0.2658], ["Ga", 0.25, 0.25, 0.2658], ["Ga", 0.0, 0.5, 0.2658], ["Ga", 0.25, 0.75, 0.2658], ["Ga", 0.5, 0.0, 0.2658], ["Ga", 0.75, 0.25, 0.2658], ["Ga", 0.5, 0.5, 0.2658], ["Ga", 0.75, 0.75, 0.2658], ["As", 0.125, 0.375, 0.2215], ["As", 0.375, 0.125, 0.2215], ["As", 0.125, 0.875, 0.2215], ["As", 0.375, 0.625, 0.2215], ["As", 0.625, 0.375, 0.2215], ["As", 0.875, 0.125, 0.2215], ["As", 0.625, 0.875, 0.2215], ["As", 0.875, 0.625, 0.2215], ["Ga", 0.0, 0.25, 0.1772], ["Ga", 0.25, 0.0, 0.1772], ["Ga", 0.0, 0.75, 0.1772], ["Ga", 0.25, 0.5, 0.1772], ["Ga", 0.5, 0.25, 0.1772], ["Ga", 0.75, 0.0, 0.1772], ["Ga", 0.5, 0.75, 0.1772], ["Ga", 0.75, 0.5, 0.1772], ["As", 0.125, 0.125, 0.1329], ["As", 0.375, 0.375, 0.1329], ["As", 0.125, 0.625, 0.1329], ["As", 0.375, 0.875, 0.1329], ["As", 0.625, 0.125, 0.1329], ["As", 0.875, 0.375, 0.1329], ["As", 0.625, 0.625, 0.1329], ["As", 0.875, 0.875, 0.1329], ["Ga", 0.0058, 0.9998, 0.0882], ["Ga", 0.2498, 0.2521, 0.0857], ["Ga", 0.0079, 0.4959, 0.0886], ["Ga", 0.2456, 0.7533, 0.0881], ["Ga", 0.5008, 0.0032, 0.0867], ["Ga", 0.7476, 0.2539, 0.0868], ["Ga", 0.5035, 0.5032, 0.0879], ["Ga", 0.7453, 0.7501, 0.0886], ["As", 0.1431, 0.3934, 0.0398], ["As", 0.3867, 0.137, 0.0407], ["As", 0.1321, 0.8812, 0.0404], ["As", 0.3797, 0.6365, 0.0454], ["As", 0.6302, 0.3884, 0.0416], ["As", 0.8867, 0.1314, 0.0451], ["As", 0.6262, 0.8763, 0.0414], ["As", 0.8778, 0.6236, 0.0491], ["Ga", 0.9996, 0.2777, 0.0026], ["Ga", 0.2835, 0.9961, 0.9971], ["Ga", 0.9844, 0.7561, 0.0047], ["Ga", 0.3094, 0.5081, 0.9904], ["Ga", 0.4972, 0.2856, 0.9933], ["Ga", 0.7862, 0.9806, 0.0053], ["Ga", 0.4792, 0.7705, 0.9962], ["Ga", 0.7816, 0.4938, 0.9983], ["O", 0.0147, 0.4676, 0.6753], ["O", 0.515, 0.9129, 0.8183], ["O", 0.6545, 0.5836, 0.4674], ["O", 0.8995, 0.6989, 0.6495], ["O", 0.6166, 0.119, 0.4609], ["O", 0.4041, 0.7904, 0.8842], ["Ga", 0.404, 0.5004, 0.7049], ["O", 0.9366, 0.965, 0.4886], ["O", 0.624, 0.3432, 0.6171], ["O", 0.4692, 0.1483, 0.6349], ["O", 0.012, 0.0131, 0.5823], ["Ga", 0.6886, 0.1434, 0.924], ["Al", 0.6575, 0.6691, 0.929], ["O", 0.8712, 0.5932, 0.7348], ["O", 0.3572, 0.5389, 0.8616], ["Al", 0.159, 0.6882, 0.9299], ["Ga", 0.8488, 0.2277, 0.7748], ["Al", 0.3903, 0.0194, 0.605], ["Ga", 0.6637, 0.9399, 0.8482], ["Ga", 0.6882, 0.8574, 0.5448], ["Ga", 0.9022, 0.9932, 0.7096], ["O", 0.9123, 0.4579, 0.8914], ["Ga", 0.0663, 0.4183, 0.6217], ["Ga", 0.2072, 0.2076, 0.6412], ["O", 0.7717, 0.4901, 0.6452], ["Ga", 0.4292, 0.8706, 0.7103], ["O", 0.1216, 0.5866, 0.6123], ["Ga", 0.9343, 0.6001, 0.9164], ["O", 0.8689, 0.6586, 0.5721], ["Ga", 0.8824, 0.5592, 0.6798], ["Al", 0.9542, 0.1541, 0.5998], ["O", 0.2924, 0.8429, 0.6773], ["Ga", 0.91, 0.3274, 0.922], ["O", 0.1325, 0.626, 0.4723], ["O", 0.0424, 0.0536, 0.8887], ["O", 0.6069, 0.2299, 0.9591], ["O", 0.2631, 0.5861, 0.6837], ["Al", 0.2703, 0.2667, 0.737], ["O", 0.0977, 0.6114, 0.8886], ["O", 0.5216, 0.659, 0.9563], ["Ga", 0.8157, 0.8805, 0.9245], ["O", 0.4975, 0.912, 0.6224], ["O", 0.4307, 0.4622, 0.6492], ["O", 0.8997, 0.7514, 0.8967], ["O", 0.5091, 0.6738, 0.8092], ["O", 0.0239, 0.8746, 0.8239], ["O", 0.2708, 0.9823, 0.8549], ["Ga", 0.5164, 0.0333, 0.78], ["Ga", 0.4002, 0.7992, 0.8234], ["O", 0.9345, 0.4094, 0.5853], ["O", 0.1776, 0.0255, 0.5309], ["O", 0.7243, 0.4635, 0.5535], ["O", 0.5759, 0.4931, 0.7083], ["Al", 0.6454, 0.662, 0.8347], ["Ga", 0.3164, 0.1018, 0.5186], ["O", 0.9422, 0.6633, 0.8064], ["O", 0.9003, 0.4982, 0.4974], ["O", 0.6592, 0.0802, 0.8042], ["O", 0.626, 0.3016, 0.8675], ["Ga", 0.4276, 0.6343, 0.9051], ["O", 0.5959, 0.058, 0.8854], ["O", 0.9464, 0.2045, 0.5452], ["O", 0.1035, 0.7674, 0.552], ["O", 0.165, 0.3778, 0.7329], ["O", 0.0461, 0.0189, 0.6869], ["O", 0.6713, 0.8166, 0.9172], ["O", 0.2796, 0.1783, 0.6919], ["O", 0.3795, 0.8804, 0.9698], ["O", 0.2398, 0.0479, 0.6248], ["Al", 0.779, 0.3755, 0.6042], ["O", 0.0535, 0.2366, 0.6299], ["Ga", 0.0175, 0.067, 0.5215], ["Ga", 0.6363, 0.373, 0.5181], ["O", 0.7598, 0.0084, 0.6709], ["Ga", 0.3341, 0.485, 0.6022], ["Ga", 0.3577, 0.3887, 0.5204], ["O", 0.081, 0.1354, 0.4667], ["O", 0.5935, 0.606, 0.8833], ["O", 0.2513, 0.7166, 0.8184], ["O", 0.3877, 0.3838, 0.9709], ["O", 0.8867, 0.8647, 0.741], ["O", 0.1248, 0.8245, 0.6253], ["Ga", 0.7635, 0.6811, 0.6162], ["Ga", 0.4963, 0.7519, 0.6018], ["O", 0.7562, 0.7498, 0.5067], ["O", 0.8568, 0.1538, 0.7227], ["O", 0.925, 0.1544, 0.8155], ["O", 0.0468, 0.2492, 0.9464], ["Al", 0.153, 0.9184, 0.5737], ["O", 0.604, 0.2326, 0.5462], ["O", 0.0375, 0.6567, 0.9626], ["O", 0.5279, 0.7976, 0.5453], ["Al", 0.9071, 0.0963, 0.8646], ["O", 0.3199, 0.8993, 0.5711], ["Ga", 0.9541, 0.3628, 0.5283], ["Ga", 0.8771, 0.5216, 0.7891], ["Ga", 0.1975, 0.6549, 0.5261], ["O", 0.4169, 0.3201, 0.7267], ["O", 0.7355, 0.5388, 0.8184], ["O", 0.7772, 0.5906, 0.9508], ["Ga", 0.4232, 0.5349, 0.8076], ["O", 0.2944, 0.254, 0.496], ["Al", 0.3945, 0.8571, 0.5244], ["Ga", 0.1987, 0.5793, 0.8479], ["O", 0.2549, 0.0514, 0.9424], ["O", 0.173, 0.8349, 0.9126], ["O", 0.617, 0.2325, 0.7012], ["O", 0.8769, 0.3704, 0.9782], ["O", 0.766, 0.0245, 0.9512], ["Al", 0.6775, 0.136, 0.5121], ["O", 0.7529, 0.2738, 0.4904], ["O", 0.3075, 0.754, 0.4971], ["O", 0.4065, 0.1275, 0.5648], ["Ga", 0.1177, 0.9205, 0.8651], ["Ga", 0.4591, 0.1766, 0.6913], ["Ga", 0.5853, 0.3574, 0.7416], ["Ga", 0.2804, 0.1416, 0.8341], ["Ga", 0.1332, 0.5215, 0.7103], ["Ga", 0.2381, 0.7031, 0.6425], ["O", 0.3581, 0.825, 0.7598], ["Ga", 0.753, 0.1734, 0.6762], ["O", 0.3474, 0.56, 0.7562], ["O", 0.433, 0.1513, 0.812], ["O", 0.1078, 0.6723, 0.7358], ["O", 0.7168, 0.3242, 0.7758], ["O", 0.8231, 0.9634, 0.8695], ["O", 0.3578, 0.6626, 0.6053], ["O", 0.0821, 0.3818, 0.4931], ["O", 0.9443, 0.3737, 0.7811], ["Ga", 0.7958, 0.5952, 0.5247], ["Ga", 0.1504, 0.1558, 0.9157], ["O", 0.4117, 0.9839, 0.4913], ["Ga", 0.6437, 0.9063, 0.6527], ["O", 0.2743, 0.5172, 0.5428], ["O", 0.2214, 0.2351, 0.8739], ["Ga", 0.012, 0.7027, 0.5989], ["O", 0.4236, 0.3697, 0.5722], ["O", 0.8207, 0.2217, 0.6244], ["Ga", 0.6594, 0.3979, 0.8258], ["Ga", 0.1037, 0.3461, 0.7904], ["O", 0.7079, 0.0092, 0.5369], ["Ga", 0.2542, 0.7001, 0.7607], ["O", 0.5205, 0.4134, 0.7949], ["O", 0.6056, 0.6335, 0.6194], ["O", 0.2903, 0.6144, 0.944], ["O", 0.8816, 0.8606, 0.9799], ["Ga", 0.3223, 0.9109, 0.9131], ["Ga", 0.5691, 0.1701, 0.8445], ["Al", 0.5092, 0.2471, 0.591], ["O", 0.5717, 0.8184, 0.6932], ["O", 0.2094, 0.2155, 0.7853], ["O", 0.4639, 0.0353, 0.7255], ["O", 0.7285, 0.7916, 0.8291], ["Ga", 0.1664, 0.9441, 0.6648], ["O", 0.7131, 0.8342, 0.6037], ["O", 0.1582, 0.4833, 0.8073], ["Ga", 0.9593, 0.7317, 0.7534], ["Ga", 0.5947, 0.4819, 0.6482], ["Ga", 0.8934, 0.7945, 0.8407], ["O", 0.8331, 0.1997, 0.8988], ["O", 0.4973, 0.4176, 0.4904], ["O", 0.2241, 0.3684, 0.6209]]}, "structure_after_r2scan": {"lattice_angstrom": [[11.336, 0.0, 0.0], [0.0, 11.336, 0.0], [0.0, 0.0, 31.988]], "sites_fractional": [["Ga", 0.9965, 0.0028, 0.4384], ["Ga", 0.1515, 0.2648, 0.4586], ["Ga", 0.009, 0.5056, 0.4546], ["Ga", 0.2287, 0.7231, 0.4424], ["Ga", 0.4901, 0.0189, 0.44], ["Ga", 0.7215, 0.2247, 0.4349], ["Ga", 0.528, 0.5046, 0.442], ["Ga", 0.72, 0.7221, 0.448], ["As", 0.1105, 0.3832, 0.3984], ["As", 0.3558, 0.14, 0.4013], ["As", 0.1277, 0.8719, 0.3997], ["As", 0.3767, 0.616, 0.4019], ["As", 0.6223, 0.3711, 0.3938], ["As", 0.8682, 0.1197, 0.3949], ["As", 0.6128, 0.8678, 0.4043], ["As", 0.8759, 0.6278, 0.4047], ["Ga", 0.9969, 0.2498, 0.3536], ["Ga", 0.2553, 0.0025, 0.3556], ["Ga", 0.9966, 0.7478, 0.3561], ["Ga", 0.2498, 0.4955, 0.355], ["Ga", 0.4896, 0.241, 0.354], ["Ga", 0.741, 0.9905, 0.3546], ["Ga", 0.4963, 0.7471, 0.3553], ["Ga", 0.757, 0.5043, 0.3557], ["As", 0.125, 0.125, 0.3101], ["As", 0.375, 0.375, 0.3101], ["As", 0.125, 0.625, 0.3101], ["As", 0.375, 0.875, 0.3101], ["As", 0.625, 0.125, 0.3101], ["As", 0.875, 0.375, 0.3101], ["As", 0.625, 0.625, 0.3101], ["As", 0.875, 0.875, 0.3101], ["Ga", 0.0, 0.0, 0.2658], ["Ga", 0.25, 0.25, 0.2658], ["Ga", 0.0, 0.5, 0.2658], ["Ga", 0.25, 0.75, 0.2658], ["Ga", 0.5, 0.0, 0.2658], ["Ga", 0.75, 0.25, 0.2658], ["Ga", 0.5, 0.5, 0.2658], ["Ga", 0.75, 0.75, 0.2658], ["As", 0.125, 0.375, 0.2215], ["As", 0.375, 0.125, 0.2215], ["As", 0.125, 0.875, 0.2215], ["As", 0.375, 0.625, 0.2215], ["As", 0.625, 0.375, 0.2215], ["As", 0.875, 0.125, 0.2215], ["As", 0.625, 0.875, 0.2215], ["As", 0.875, 0.625, 0.2215], ["Ga", 0.0, 0.25, 0.1772], ["Ga", 0.25, 0.0, 0.1772], ["Ga", 0.0, 0.75, 0.1772], ["Ga", 0.25, 0.5, 0.1772], ["Ga", 0.5, 0.25, 0.1772], ["Ga", 0.75, 0.0, 0.1772], ["Ga", 0.5, 0.75, 0.1772], ["Ga", 0.75, 0.5, 0.1772], ["As", 0.125, 0.125, 0.1329], ["As", 0.375, 0.375, 0.1329], ["As", 0.125, 0.625, 0.1329], ["As", 0.375, 0.875, 0.1329], ["As", 0.625, 0.125, 0.1329], ["As", 0.875, 0.375, 0.1329], ["As", 0.625, 0.625, 0.1329], ["As", 0.875, 0.875, 0.1329], ["Ga", 0.0046, 0.9999, 0.0883], ["Ga", 0.2497, 0.2518, 0.0857], ["Ga", 0.0068, 0.4965, 0.089], ["Ga", 0.2444, 0.7541, 0.0885], ["Ga", 0.4989, 0.0036, 0.0869], ["Ga", 0.7466, 0.2539, 0.0873], ["Ga", 0.5023, 0.503, 0.0883], ["Ga", 0.7438, 0.7509, 0.0892], ["As", 0.1393, 0.3922, 0.0395], ["As", 0.3835, 0.135, 0.04], ["As", 0.1287, 0.8794, 0.0401], ["As", 0.3752, 0.6339, 0.0464], ["As", 0.626, 0.3847, 0.0418], ["As", 0.8834, 0.1304, 0.0451], ["As", 0.6213, 0.8739, 0.0418], ["As", 0.8734, 0.6213, 0.0498], ["Ga", 0.994, 0.2761, 0.003], ["Ga", 0.2767, 0.9941, 0.9969], ["Ga", 0.9802, 0.7534, 0.0058], ["Ga", 0.2984, 0.5042, 0.9925], ["Ga", 0.4909, 0.2835, 0.9934], ["Ga", 0.7794, 0.9802, 0.0066], ["Ga", 0.4704, 0.7697, 0.9977], ["Ga", 0.7755, 0.4914, 0.9998], ["O", 0.0018, 0.4553, 0.6741], ["O", 0.5139, 0.9027, 0.8196], ["O", 0.6501, 0.5818, 0.4687], ["O", 0.8853, 0.6845, 0.6483], ["O", 0.6146, 0.1125, 0.4606], ["O", 0.4005, 0.7882, 0.8846], ["Ga", 0.3913, 0.4925, 0.7031], ["O", 0.9265, 0.9579, 0.4867], ["O", 0.61, 0.3309, 0.616], ["O", 0.4559, 0.1362, 0.6342], ["O", 0.0004, 0.0013, 0.5813], ["Ga", 0.6787, 0.1393, 0.9238], ["Al", 0.6512, 0.6667, 0.9294], ["O", 0.8665, 0.5772, 0.7353], ["O", 0.3579, 0.5351, 0.8672], ["Al", 0.1499, 0.6807, 0.9302], ["Ga", 0.7833, 0.1707, 0.7756], ["Al", 0.3763, 0.008, 0.6039], ["Ga", 0.6415, 0.901, 0.8633], ["Ga", 0.6784, 0.8496, 0.5445], ["Ga", 0.8844, 0.9758, 0.7062], ["O", 0.8983, 0.4548, 0.8937], ["Ga", 0.0507, 0.4067, 0.6199], ["Ga", 0.1924, 0.196, 0.6394], ["O", 0.7576, 0.4777, 0.6447], ["Ga", 0.4146, 0.8606, 0.7098], ["O", 0.1055, 0.574, 0.61], ["Ga", 0.9234, 0.5951, 0.9187], ["O", 0.8537, 0.6456, 0.5704], ["Ga", 0.8683, 0.5464, 0.6797], ["Al", 0.9402, 0.1417, 0.5983], ["O", 0.2771, 0.8305, 0.6779], ["Ga", 0.9, 0.3217, 0.9229], ["O", 0.1245, 0.6174, 0.4708], ["O", 0.0275, 0.0456, 0.8884], ["O", 0.5938, 0.231, 0.9558], ["O", 0.2466, 0.5754, 0.6809], ["Al", 0.2564, 0.2576, 0.7356], ["O", 0.0911, 0.6, 0.8888], ["O", 0.5172, 0.6614, 0.9574], ["Ga", 0.8144, 0.8778, 0.9266], ["O", 0.482, 0.8989, 0.6214], ["O", 0.4156, 0.4529, 0.6477], ["O", 0.8905, 0.7456, 0.8981], ["O", 0.4939, 0.6534, 0.8101], ["O", 0.0086, 0.8698, 0.8241], ["O", 0.2565, 0.9749, 0.8549], ["Ga", 0.5004, 0.0191, 0.7795], ["Ga", 0.397, 0.7852, 0.8234], ["O", 0.9185, 0.3963, 0.584], ["O", 0.1671, 0.0155, 0.5303], ["O", 0.7095, 0.4551, 0.5532], ["O", 0.5627, 0.4812, 0.706], ["Al", 0.6323, 0.6438, 0.8339], ["Ga", 0.3042, 0.0939, 0.5169], ["O", 0.9285, 0.6599, 0.8069], ["O", 0.8874, 0.4916, 0.4966], ["O", 0.638, 0.0997, 0.7931], ["O", 0.622, 0.2877, 0.8641], ["Ga", 0.4228, 0.6318, 0.908], ["O", 0.5896, 0.0501, 0.884], ["O", 0.9352, 0.1933, 0.5444], ["O", 0.0907, 0.7572, 0.5507], ["O", 0.1588, 0.3771, 0.7345], ["O", 0.0293, 0.0038, 0.6852], ["O", 0.6626, 0.8173, 0.916], ["O", 0.2632, 0.1703, 0.6906], ["O", 0.3722, 0.8788, 0.9698], ["O", 0.227, 0.0353, 0.6245], ["Al", 0.765, 0.3647, 0.6033], ["O", 0.0386, 0.2243, 0.6289], ["Ga", 0.0079, 0.0583, 0.5201], ["Ga", 0.6243, 0.3627, 0.5179], ["O", 0.745, 0.9934, 0.6671], ["Ga", 0.3187, 0.4733, 0.6006], ["Ga", 0.3481, 0.3816, 0.5191], ["O", 0.0754, 0.1269, 0.4662], ["O", 0.5889, 0.6026, 0.8848], ["O", 0.2454, 0.7033, 0.819], ["O", 0.3829, 0.385, 0.9724], ["O", 0.872, 0.8487, 0.7384], ["O", 0.1118, 0.8123, 0.6241], ["Ga", 0.7501, 0.6666, 0.6146], ["Ga", 0.482, 0.7397, 0.5994], ["O", 0.7494, 0.7476, 0.5063], ["O", 0.8321, 0.1296, 0.7219], ["O", 0.8879, 0.138, 0.8147], ["O", 0.0375, 0.244, 0.9467], ["Al", 0.1401, 0.907, 0.5722], ["O", 0.5895, 0.222, 0.5449], ["O", 0.0284, 0.6524, 0.963], ["O", 0.5171, 0.7894, 0.544], ["Al", 0.8903, 0.0861, 0.8647], ["O", 0.3073, 0.888, 0.5701], ["Ga", 0.9352, 0.3519, 0.5261], ["Ga", 0.8715, 0.5128, 0.7916], ["Ga", 0.1869, 0.6463, 0.5246], ["O", 0.4044, 0.3078, 0.7255], ["O", 0.7252, 0.5261, 0.8177], ["O", 0.7702, 0.5936, 0.9531], ["Ga", 0.3979, 0.5115, 0.8081], ["O", 0.2828, 0.2472, 0.4957], ["Al", 0.384, 0.8501, 0.5232], ["Ga", 0.2015, 0.5681, 0.8517], ["O", 0.2427, 0.0457, 0.942], ["O", 0.1637, 0.8264, 0.9117], ["O", 0.6035, 0.2195, 0.6999], ["O", 0.87, 0.3678, 0.9793], ["O", 0.7508, 0.0185, 0.9523], ["Al", 0.6708, 0.1276, 0.5123], ["O", 0.7482, 0.2672, 0.4921], ["O", 0.297, 0.7465, 0.4966], ["O", 0.3915, 0.1175, 0.5642], ["Ga", 0.1047, 0.9125, 0.865], ["Ga", 0.4447, 0.1656, 0.6905], ["Ga", 0.5737, 0.3475, 0.7397], ["Ga", 0.2653, 0.1325, 0.8333], ["Ga", 0.1187, 0.5138, 0.7085], ["Ga", 0.2237, 0.6921, 0.6404], ["O", 0.3496, 0.8184, 0.7609], ["Ga", 0.7366, 0.1581, 0.6739], ["O", 0.3447, 0.5584, 0.753], ["O", 0.4188, 0.133, 0.8134], ["O", 0.0988, 0.6586, 0.7383], ["O", 0.7157, 0.3225, 0.7709], ["O", 0.8094, 0.9516, 0.8714], ["O", 0.3437, 0.6518, 0.6037], ["O", 0.0658, 0.3716, 0.4922], ["O", 0.9605, 0.3845, 0.7958], ["Ga", 0.777, 0.5864, 0.5216], ["Ga", 0.1361, 0.1478, 0.9153], ["O", 0.403, 0.9776, 0.4905], ["Ga", 0.6277, 0.8917, 0.651], ["O", 0.2627, 0.5081, 0.5415], ["O", 0.2027, 0.2267, 0.8723], ["Ga", 0.9969, 0.6901, 0.5963], ["O", 0.4107, 0.3594, 0.5712], ["O", 0.8067, 0.2093, 0.6233], ["Ga", 0.6522, 0.3835, 0.8219], ["Ga", 0.1125, 0.3496, 0.7932], ["O", 0.6975, 0.0022, 0.5386], ["Ga", 0.2472, 0.6913, 0.7611], ["O", 0.5091, 0.4004, 0.7935], ["O", 0.5908, 0.6224, 0.6186], ["O", 0.2825, 0.6147, 0.9466], ["O", 0.8763, 0.8595, 0.9813], ["Ga", 0.311, 0.9054, 0.9129], ["Ga", 0.5585, 0.1576, 0.8425], ["Al", 0.4944, 0.2352, 0.5897], ["O", 0.558, 0.8096, 0.6934], ["O", 0.1999, 0.2065, 0.7843], ["O", 0.4459, 0.0246, 0.7251], ["O", 0.7143, 0.7748, 0.8319], ["Ga", 0.1519, 0.9315, 0.6637], ["O", 0.6998, 0.8206, 0.6029], ["O", 0.2213, 0.4535, 0.8129], ["Ga", 0.9475, 0.7197, 0.7533], ["Ga", 0.5803, 0.47, 0.6465], ["Ga", 0.8793, 0.7881, 0.8415], ["O", 0.8247, 0.192, 0.9002], ["O", 0.4886, 0.4124, 0.4899], ["O", 0.2088, 0.3569, 0.6193]]}, "definitions": "The barrier for holes is the channel's valence edge less the insulator's, and that for electrons is the insulator's conduction edge less the channel's. By our own rule, the glass's valence edge passes over one filled level for every 20 anions, which in oxides usually puts it 0.2 to 0.7 eV under the highest, and with nitrogen can put it further. Its conduction edge passes over up to as many empty levels that are spread over fewer than ten atoms.", "run_times": ["r²SCAN and HSE06 on the channel's crystal in our DFT code (8 atoms): 46 s on 16 vCPUs (Intel Xeon).", "melt, quench and vibrations of the glass with PET-MAD, 6 runs (125 atoms): 2,249 to 2,821 s each on 4 vCPUs (AMD EPYC).", "r²SCAN relaxation of the glass in our DFT code, 6 runs (125 atoms): 115 to 425 s each on 16 vCPUs (AMD EPYC, Intel Xeon).", "levels of the glass in our DFT code, once with HSE06 and twice with dielectric-dependent PBE0, 6 runs (125 atoms): 427 to 849 s each on 16 vCPUs (AMD EPYC, Intel Xeon).", "melt and quench of the insulator on the channel with PET-MAD, 10 runs (250 atoms): 1,284 to 1,690 s each on 16 vCPUs (AMD EPYC).", "r²SCAN relaxation of the stack in our DFT code, 10 runs (250 atoms): 217 to 850 s each on 16 vCPUs (AMD EPYC, Intel Xeon)."]}